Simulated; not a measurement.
{"formula": "KBr", "space_group": "Fm-3m", "property": "the optical frequencies, with the atoms that move in each", "method": {"name": "lattice dynamics at Γ, starting from the crystal as relaxed in AM05", "program": "VASP 6.6.1", "run_in": "AM05", "as_run": ["VASP calculated the vibrations at Γ from displacements in AM05, for the relaxed crystal."], "in_general": "The harmonic frequencies at the zone centre of the primitive cell are calculated in the ground state's own method and magnetic order, for a metal or an insulator. They leave out the longitudinal shift, anharmonicity and the rest of the zone, so they can't show that a crystal is stable. Against 15 or more crystals' measurements, r²SCAN's and HSE06's highest frequency was typically 2 or 3% off, more if soft. Our DFT code gives the force constants, or VASP the forces on displaced atoms, from which our own scripts take them. The scripts impose the crystal's symmetry and the acoustic sum rule, and find the modes."}, "notes": ["VASP calculated the vibrations at Γ from displacements in AM05, for the relaxed crystal."], "structure": {"cell": {"a": 6.666}, "sites": [["K", "4a", 0, 0, 0], ["Br", "4b", 0.5, 0.5, 0.5]], "relaxed_in": "AM05", "starting_structure": "a measured one from the Crystallography Open Database"}, "values": {"lowest_optical_vibration_at_Γ_in_cm⁻¹": 98, "highest_vibration_at_Γ_without_the_longitudinal_shift_in_cm⁻¹": 98}, "notes_on_the_results": {"notes": ["Optical vibrations at Γ in cm⁻¹: 98 (×3). Its kinetic energy is 67% K and 33% Br. In a polar crystal these are the transverse frequencies.", "Each element's frequency in cm⁻¹, if one of its atoms moved in every primitive cell, all in step, with the other atoms held, as a root mean square over sites and directions: K 80 and Br 56. The root mean square of all the frequencies at Γ, with the three acoustic ones as zero, is 69 cm⁻¹."]}, "run_times": {"this_calculation": ["VASP, AM05 forces in one displaced cell for Γ phonons, 2 runs (2 atoms, 5×5×5 k-mesh): 24 to 27 s each on 16 vCPUs (AMD EPYC)."]}}